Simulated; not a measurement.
{"formula": "K3BiO4", "space_group": "P-1", "property": "refractive index and optical absorption", "method": {"name": "r²SCAN by independent particles, moved to HSE06's gap, without excitons, local fields, phonons or spin–orbit coupling", "program": "dft", "known_error": "In our tests on 54 crystals with direct gaps over 1.2 eV, it missed the refractive index measured below the gap by 3% on average, while Abbe numbers were about a quarter too high, and absorption near the edge was often only half the measured."}, "notes": ["If p, d or f levels of Bi form a band edge, spin–orbit coupling mixes them, which can brighten a weak or forbidden transition, though not one that parity forbids, and can shrink the spread between polarisations.", "The onsets share the error of HSE06's gap. In our tests on 150 semiconductors to which it gave 1 to 4 eV, HSE06 missed the measured gap by 0.3 eV on average, and was up to about 1 eV too narrow in ionic ones.", "The remaining notes are on the crystal's structure and ground state.", "The gap in r²SCAN is typically 20 to 30% too narrow, by our tests."], "structure": {"cell": {"a": 6.45, "b": 6.606, "c": 7.671, "alpha": 101.11, "beta": 97.25, "gamma": 105.76}, "sites": [["K", "2i", 0.1455, 0.2719, 0.4658], ["K", "2i", 0.1693, 0.2776, 0.9803], ["K", "2i", 0.3361, 0.7314, 0.8334], ["Bi", "2i", 0.3465, 0.8013, 0.3143], ["O", "2i", 0.0559, 0.5602, 0.2711], ["O", "2i", 0.2643, 0.9769, 0.144], ["O", "2i", 0.3167, 0.9459, 0.5735], ["O", "2i", 0.4798, 0.3969, 0.7713]], "relaxed_in": "r²SCAN", "starting_structure": "a measured one from the Crystallography Open Database"}, "values": {"refractive_index_at_long_wavelengths": 1.8, "electronic_permittivity": 3.23, "refractive_index_at_589_nm": 1.87, "refractive_index_at_589_nm_by_polarisation": {"at 26° from c": 1.81, "at 7° from a": 1.87, "at 39° from b": 1.91}, "birefringence_at_long_wavelengths": 0.077, "birefringence_at_589_nm": 0.098, "abbe_number": 13, "onset_of_direct_absorption_at_1_per_μm_eV": 3.13, "onset_above_band_gap_eV": 0.21, "onset_of_direct_absorption_at_10_per_μm_eV": 3.7, "direct_absorption_at_589_nm_per_μm": 0, "efficiency_of_an_ideal_solar_cell_0.5_μm_thick_by_direct_absorption_percent": 3.7}, "ground_state": {"method": "r²SCAN", "program": "dft", "energy_above_hull_meV_per_atom": 0, "magnetic_order": "none"}, "notes_on_the_results": {"notes": ["Every transition is moved up by 1.06 eV, which makes the least direct gap 2.92 eV, as in HSE06. That is also its band gap.", "The transition across r²SCAN's least direct gap, at Γ, is weak: its Kane energy 2|p|²/m is 0.16 eV, as a mean over polarisations. No transition at that point up to 3.0 eV higher has a mean Kane energy of 1 eV.", "Some polarisation reaches 1 per μm at 2.96 eV, and at 3.35 eV all of them do, a spread of 0.40 eV. The first polarisation lies nearly perpendicular to the bc plane and the last at 17° from b, 66° apart.", "Up to 10 eV, the mean ε₂, smoothed, has 5 peaks, of which the lowest in energy and the most prominent are 3.2 at 4.1 eV, 1.1 at 5.7 eV, 3.5 at 6.7 eV and 3.5 at 7.8 eV.", "Sunlight (AM1.5G) offers 2.3 mA/cm² above the band gap of 2.92 eV, of which a film 500 nm thick on a mirror, with no reflection at its front, absorbs 1.6. With only the radiative loss of a perfect absorber with that gap, a film's efficiency would be 3.7%."]}, "run_times": {"this_property": ["HSE06 single point with band energies (16 atoms, 36 k-points, bands at 6 k-points): 30 s on 16 vCPUs (AMD EPYC).", "r²SCAN single point with independent-particle optics, 2 runs (16 atoms, 64 k-points): 11 s (1 k-point for the optics, 26 empty bands) and 3.3 min (60 empty bands) on 16 vCPUs (AMD EPYC).", "Together these used 64 vCPU-minutes."]}}